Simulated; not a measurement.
{"formula": "Rb2SnBr6", "space_group": "Fm-3m", "property": "large polarons", "method": {"name": "r²SCAN+rVV10, by Fröhlich's model and Feynman's solution of it, from the band masses, the Born charges and the vibrations at Γ, with the response to a field in r²SCAN", "program": "dft", "known_error": "In our tests on six simple semiconductors and halides, the electrons' coupling lay within 20% of the value that follows from measurements in five (listed by Devreese, arXiv:cond-mat/0004497) and was half of it in CuCl (whose measured phonon we took from memory), and holes, edges of d or f bands and compounds of Pb, Bi or Po weren't tested."}, "notes": ["Spin–orbit coupling is left out. Where an edge is made of the levels of Sn or Br, other than s levels, it can change that carrier's mass severalfold, and the other values change with the mass.", "Masses are in electron masses, at the polar phonons' energy from each band edge, and α is the Fröhlich coupling. The model leaves out short-range forces, which can trap a carrier whatever its α.", "The remaining notes are on the crystal's structure and ground state.", "The gap of a halide in r²SCAN+rVV10 is typically 25 to 35% too narrow, by our tests."], "caution": "Some of these results are doubtful; see the notes after them.", "values": {"electron_frohlich_coupling": 2.84, "electron_polaron_binding_meV": 40, "electron_polaron_mass_m_e": 0.58, "hole_frohlich_coupling": 6.15, "hole_polaron_binding_meV": null, "hole_polaron_mass_m_e": null, "mean_longitudinal_polar_phonon_meV": 14}, "structure": {"cell": {"a": 10.588}, "sites": [["Rb", "8c", 0.25, 0.25, 0.25], ["Sn", "4a", 0, 0, 0], ["Br", "24e", 0.2468, 0, 0]], "relaxed_in": "r²SCAN+rVV10", "starting_structure": "a calculated one from the Materials Project"}, "ground_state": {"method": "r²SCAN+rVV10", "program": "dft", "energy_above_hull_meV_per_atom": 0, "magnetic_order": "none"}, "notes_on_the_results": {"notes": ["ε∞ is 3.36 and ε₀ is 6.84, and 1/ε∞ − 1/ε₀, as a mean over directions, is 0.152. The longitudinal polar modes that screen most lie between 8 and 29 meV. One mean stands for them only roughly.", "Electrons, at Γ: the conductivity mass is 0.33, and α uses ⟨√m⟩² = 0.33. Summed over the polar modes, α is 2.84, and with a mean phonon of 14 meV the length √(ħ/2mω) is 29.2 Å. The polaron is bound by 40.5 meV, and its mass is 0.58.", "Holes, at Γ: the conductivity mass is 1.4, and α uses ⟨√m⟩² = 1.5, over 3 bands. Summed over the polar modes, α is 6.15, and with a mean phonon of 14 meV the length √(ħ/2mω) is 13.5 Å. The polaron is bound by 94.8 meV, and its mass is 15. The bands' mixing, which is left out, would make the polaron heavier. By direction and band, the masses run from about 0.72 to 14 or more, so one mass stands for them only roughly. The polaron's binding and mass count as no value, since so strongly coupled a carrier may well trap itself and hop, which a large polaron's model doesn't describe. At 0.59 Å⁻¹ from this edge the band is still within 0.03 eV of it, where even the heaviest fitted mass would put it 0.10 eV away. So the band is flatter along that way than the model takes it to be, or has another valley there, and these carriers' values are rough.", "The lowest vibration at Γ, at 5i cm⁻¹, is too near zero to tell whether the crystal would distort."]}, "run_times": {"this_property": ["r²SCAN+rVV10 finite-difference Γ-point phonons with their ground state (9 atoms, 4×4×4 k-mesh): 18 s on 16 vCPUs (AMD EPYC).", "r²SCAN DFPT permittivity and Born charges with their ground state (9 atoms, 4×4×4 k-mesh, further k-points of its own for the field's response): 22 s on 4 vCPUs (AMD EPYC).", "r²SCAN+rVV10 single point with band energies (9 atoms, 3×3×3 k-mesh, bands at 49 k-points): 12 s on 4 vCPUs (AMD EPYC).", "Together these used 7.1 vCPU-minutes."]}}